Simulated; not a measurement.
{"property": "adsorption energy", "adsorbate": "Hf(NMe2)4", "adsorbate_name": "tetrakis(dimethylamido)hafnium", "adsorbate_formula": "C8H24HfN4", "surface": "bare C54-TiSi₂(001)", "series": ["Adsorption of compounds of Hf on bare C54-TiSi₂(001), changing the ligands", "Adsorption of the compounds M(NMe2)4 on bare C54-TiSi₂(001), changing the central atom M", "Adsorption of Hf(NMe2)4 on bare silicides and aluminides, changing the compound"], "definition": "The energy of the slab with one adsorbate, less those of the relaxed clean slab and the free adsorbate, so that a negative one means binding. It has no zero-point, thermal or spin–orbit term.", "method": "Plane-wave PAW DFT, with a dipole correction and Gaussian smearing of 0.2 eV, extrapolated to none. r²SCAN+rVV10 relaxed the slabs at a cutoff of 570 eV with a shifted 2×2 mesh, and their energies are single points with a Γ-centred 3×3 mesh. rev-vdW-DF2, vdW-DF2 and optB88-vdW each relaxed the lowest structure and its references again, with no search of its own (so a looser form may be lower in it) and with the slab scaled to its own lattice, at 510 eV (570 for vdW-DF2 and optB88-vdW). The free adsorbate is in a box, at Γ with 0.01 eV of smearing, relaxed from a conformer that the learned potential OrbMol chose. The DFT code's cutoffs are the middle of a smooth edge, and its single points have its search for lower electronic states. The slab's runs have no spin.", "slab": "The slab was cut from the bulk crystal, with 4 atomic layers. The lowest 2 are held at the bulk's places. Its cell has 32 Ti and 64 Si, and one adsorbate on one side, which is 0.64 per nm².", "search": "The learned potential PET-MAD with D3 and another learned potential proposed poses from 240 starts and 48 further moves. DFT took a few steps in 10 trials, and went on to relax 3. The search was for the whole molecule, and didn't look for its reactions, whose products may lie much lower. Starts were put in contact, so a barrier may lie between the gas and a structure here.", "known_errors": "This sort of face wasn't checked against measurements. On others r²SCAN+rVV10 mostly bound small adsorbates too strongly, with mean errors of 23% for atoms, radicals and CO on bare metals, 31% for other molecules there and 41% on bare conducting compounds. Against the RPA on its own structures, on Cu, Ru, Mo and TiN, r²SCAN+rVV10 bound molecules more strongly by 0.42 eV on average (44%, in 38 cases), and atoms and radicals by 0.45 eV (12%, in 17). rev-vdW-DF2 did so by 21% and 13%. In 70 random cases, two searches that were at least as thorough as this one differed by over 0.05 eV in five (by up to 1.2 eV, or about 50%), and in a sixth only one of them found a minimum with the molecule whole. So a lower structure is missed in a few per cent or more. In 25 cases, 1.3 to 2 times the area moved the energy by 0.02 eV on average (1%), and 0.19 at most. On ten metallic faces two more held layers moved CO's and O's energies by 0.06 eV on average (2%), and by 0.13 at most.", "notes": ["This four-layer slab takes a slight (2×1) distortion, which is calculated and not a measured one.", "The energies here count from a higher, metastable form."], "adsorption_energy_eV": {"r²SCAN+rVV10": -3.47, "rev-vdW-DF2": -3.24, "vdW-DF2": null, "optB88-vdW": null}, "why_null": {"vdW-DF2": "The slab doesn't keep its form in that functional, where atoms of the clean one moved by up to 1.0 Å.", "optB88-vdW": "The slab doesn't keep its form in that functional, where atoms of the clean one moved by up to 1.1 Å."}, "agreement": "The 2 functionals agree on the sign. They span 0.23 eV, or 7% of r²SCAN+rVV10's value.", "log10_of_the_desorption_rate_per_s": {"about": "Only an estimate, which takes the binding energy for the barrier. Its prefactor of 1e16 per second is assumed, and could be off by two or three powers of ten. Each 0.1 eV of error in the energy is about another, and r²SCAN+rVV10 mostly binds too strongly, so the true rate is probably higher, and may lie outside the range. A reaction may come first.", "150 °C": {"r²SCAN+rVV10": -25, "range_over_the_functionals": [-25, -23]}, "300 °C": {"r²SCAN+rVV10": -15, "range_over_the_functionals": [-15, -12]}}, "in_r²SCAN+rVV10": {"geometry": {"about": "A bond here is a distance within 0.4 Å of the sum of two covalent radii, or 0.3 Å with H.", "binding": "2 of its N are each bonded to 1 Ti of the surface; its Hf is bonded to 2 Si of the surface.", "bonds_to_the_surface": {"adsorbate N (which had bonds to 2 C and 1 Hf) to surface Ti": {"ang": [2.11, 2.12], "bond_index_ICOBI": [0.54, 0.54]}, "adsorbate Hf (which had bonds to 4 N) to surface Si": {"ang": [2.85, 2.86], "bond_index_ICOBI": [0.4, 0.4]}}, "height_of_its_lowest_N_over_the_outermost_Si_and_Ti_ang": 2.3, "its_most_changed_bonds_free_and_adsorbed_ang": {"Hf–N": [[2.034, 2.349], [2.035, 2.35], [2.034, 2.056], [2.034, 2.056]], "C–N": [[1.449, 1.477], [1.449, 1.477], [1.445, 1.472], [1.445, 1.472]]}, "largest_move_in_the_slab_but_for_H_ang": {"Ti": 0.23}, "shortest_distance_to_its_periodic_images_ang": 4.32}, "parts_of_the_energy_eV": {"straining_the_slab": 0.43, "straining_the_adsorbate": 3.28, "between_its_periodic_images_without_the_slab": -0.01, "joining_the_two_in_those_shapes": -7.17}, "rVV10's_term_within_the_whole_eV": -1.07, "bader_charges_e": {"net_on_the_adsorbate's_atoms": -0.24, "at_its_closest_bonds_before_and_after": {"adsorbate N (which had bonds to 2 C and 1 Hf)": [-1.27, -1.27], "surface Ti": [1.23, 1.42], "adsorbate Hf (which had bonds to 4 N)": [2.4, 2.28], "surface Si": [-0.58, -0.77]}}, "dipole_of_the_free_adsorbate_debye": 0.01, "work_function_clean_and_covered_eV": [3.84, 3.22], "d_band_centre_of_the_clean_site_from_the_fermi_level_eV": {"Ti": 0.96}, "structure": {"about": "In Å, from the slab's nearest atom, with z along the outward normal.", "cell_ang": [[12.547, 0.0, 0.0], [-1.763, 12.492, 0.0], [0.0, 0.0, 30.0]], "adsorbate": ["Hf -0.47 -2.32 2.34", "C -0.03 -5.44 2.79", "N -1.02 -4.59 2.11", "C -2.32 -4.95 2.71", "H -0.09 -5.31 3.88", "H -0.22 -6.50 2.58", "H 0.98 -5.20 2.47", "H -2.53 -6.02 2.57", "H -3.14 -4.39 2.26", "H -2.32 -4.74 3.79", "C 2.59 -2.71 3.22", "N 1.18 -2.70 3.51", "C 0.96 -3.15 4.87", "H 3.01 -3.73 3.28", "H 2.79 -2.32 2.22", "H 3.16 -2.09 3.93", "H -0.10 -3.32 5.08", "H 1.35 -2.43 5.61", "H 1.48 -4.11 5.05", "C 1.40 0.31 2.71", "N 0.10 -0.05 2.11", "C -0.89 0.81 2.79", "H 2.21 -0.25 2.26", "H 1.40 0.10 3.79", "H 1.61 1.38 2.57", "H -1.91 0.57 2.47", "H -0.83 0.68 3.88", "H -0.70 1.87 2.57", "C -3.55 -1.92 3.17", "N -2.14 -1.93 3.47", "C -1.95 -1.46 4.84", "H -3.74 -2.33 2.17", "H -4.13 -2.53 3.88", "H -3.97 -0.90 3.20", "H -0.90 -1.29 5.07", "H -2.47 -0.50 5.00", "H -2.35 -2.17 5.57"], "nearest_atoms_of_the_slab": ["Ti 0.00 0.00 0.00", "Ti -0.92 -4.64 0.00", "Si 2.81 -0.71 -0.28", "Si -3.73 -3.94 -0.28", "Ti -4.62 -1.53 -0.23", "Ti 3.70 -3.11 -0.23", "Si -1.87 -1.96 -0.12", "Si 0.95 -2.67 -0.11", "Si 1.90 -5.16 -0.24", "Si -2.82 0.52 -0.24", "Si -0.81 2.50 -0.24", "Si -0.11 -7.14 -0.24", "Si 1.74 2.35 -0.24", "Si -2.67 -6.99 -0.24", "Si -6.24 -3.87 -0.20", "Si 5.32 -0.77 -0.20", "Ti -5.34 -6.29 -0.23", "Ti 4.42 1.65 -0.23"]}}, "as_the_other_functionals_relaxed_it": {"rev-vdW-DF2": {"lattice_longer_by_percent": 0.6, "bond_from_its_N_to_Ti_ang": 2.12}}, "orbital_levels_from_the_vacuum_eV": {"about": "An empty level within 1.2 eV of the vacuum is left out.", "r²SCAN+rVV10": {"free_adsorbate": {"highest_filled": -4.74}}}, "runs_below": "They are those on the slab with its adsorbate, and any that ran out of memory. The references' had like inputs, and are left out with their warnings. The first steps were stopped after six on purpose, which the DFT code can call a failure.", "run_times": ["run in the DFT code that needed more memory: 73 s on 8 vCPUs (AMD EPYC).", "relaxations with a learned potential, and not DFT (133 atoms): 47 s on one shared H100.", "search for poses with the learned potential PET-MAD-S 1.6.0 and D3 (133 atoms): 1,967 s on 16 vCPUs (AMD EPYC).", "r²SCAN+rVV10 first steps from several poses in the DFT code, 3 runs (133 atoms): 681 to 1,599 s each on 8 vCPUs (AMD EPYC).", "r²SCAN+rVV10 relaxation, 3 runs (133 atoms): 560 to 947 s each on 8 vCPUs (AMD EPYC).", "r²SCAN+rVV10 single point (133 atoms): 686 s on 16 vCPUs (AMD EPYC).", "rev-vdW-DF2 relaxation (133 atoms): 485 s on 8 vCPUs (AMD EPYC).", "rev-vdW-DF2 single point (133 atoms): 124 s on 16 vCPUs (AMD EPYC).", "vdW-DF2 relaxation (133 atoms): 1,526 s on 8 vCPUs (AMD EPYC).", "vdW-DF2 single point (133 atoms): 96 s on 16 vCPUs (AMD EPYC).", "optB88-vdW relaxation (133 atoms): 2,049 s on 8 vCPUs (Intel Xeon).", "optB88-vdW single point (133 atoms): 119 s on 16 vCPUs (AMD EPYC)."]}